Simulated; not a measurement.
{"formula": "Sc2RhAl3", "space_group": "P6_3/mmc", "property": "plasma frequency and Fermi velocity", "method": {"name": "r²SCAN", "program": "The DFT code and BoltzTraP2 26.3.1", "known_error": "In our tests on 28 metals, its plasma frequencies missed the measured ones by 13% in the median and were mostly too high, most of all in the magnets Fe and FeSn, at 1.7 and 2.6 times the measured."}, "notes": ["BoltzTraP2 interpolated the bands from 1368 irreducible k-points. The sums over the Fermi surface are at 300 K, without spin–orbit coupling. The plasma frequency is Drude's, unscreened. All electrons are taken to have one mean free path λ, which isn't calculated. Correlations that make electrons heavier are left out.", "These are the figures of the magnetic order that is given, and can change much with that order."], "caution": "The crystal's structure or ground state is in some doubt; see the notes after the results.", "structure": {"cell": {"a": 5.311, "c": 8.417}, "sites": [["Sc", "4f", "1/3", "2/3", 0.0571], ["Rh", "2a", 0, 0, 0], ["Al", "6h", 0.8338, 0.6676, 0.25]], "relaxed_in": "r²SCAN", "starting_structure": "a calculated one from the Open Quantum Materials Database"}, "values": {"plasma_frequency_eV": 2.16, "rms_fermi_velocity_1e5_m_per_s": 3.41, "resistivity_times_mean_free_path_1e-16_ohm_m2": 39.1, "lowest_plasma_frequency_eV": 1.59, "highest_plasma_frequency_eV": 2.99, "resistivity_times_mean_free_path_along_best_axis_1e-16_ohm_m2": 21.4, "resistivity_times_mean_free_path_along_worst_axis_1e-16_ohm_m2": 66.8, "spin_polarisation_of_current_percent": 12}, "ground_state": {"method": "r²SCAN", "program": "dft", "energy_above_hull_meV_per_atom": 0, "magnetic_order": "ferromagnetic"}, "notes_on_the_results": {"notes": ["The plasma frequency is 1.59 eV in the ab plane and 2.99 along c, with a root mean square of 2.16.", "The resistivity times λ is 66.8 × 10⁻¹⁶ Ω m² in the ab plane and 21.4 along c, with a harmonic mean of 39.1.", "The mean plasma frequency is 1.61 eV for the majority spin and 1.44 eV for the minority spin, which add in squares. In these sums the two spins have 0.16 and 0.11 states per eV and atom, with root-mean-square velocities of 3.29 and 3.57 × 10⁵ m/s. With one relaxation time, the current's spin polarisation is 12%, in favour of the majority spin.", "The remaining notes are on the crystal's structure and ground state.", "DFT often gives a metal weak moments that the real one lacks, so this one's may not be real."]}, "run_times": {"this_property": ["r²SCAN single point with band energies, 10 runs (12 atoms, 600 k-points, spin-polarised): from 15 s (bands at 48 k-points) to 46 s (bands at 684 k-points) on 16 vCPUs (AMD EPYC), summing to 5.1 min.", "BoltzTraP2, band interpolation and Boltzmann transport, 5 runs (12 atoms): from 4 s (12 bands, 48 irreducible k-points) to 27 s (14 bands, 1,368 irreducible k-points) on 4 vCPUs (AMD EPYC), summing to 48 s.", "Together these used 85 vCPU-minutes."]}}